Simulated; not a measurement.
{"formula": "K2TeF7", "space_group": "C2/c", "property": "magnetic ground state among collinear orders", "method": {"name": "r²SCAN", "program": "dft", "known_error": "On insulators without a U in our tests, it told rightly whether a magnet has a net moment or is an antiferromagnet in 124 of 135, missed measured ordered moments by 0.4 μB on average, and gave an order to 9 of 22 that really have none. Its competing phases and elements may have used any of our builds. Put on one zero, their energies agreed within 0.13 meV per atom in nine of ten, but about one magnetic run in fifty ended in another state."}, "notes": ["The moments are spins alone, and a site's is that within a sphere whose radius is about 0.4 of its atom's shortest bond.", "A label such as F1 counts that element's sites, in the structure's order.", "The values with spin–orbit coupling rest on a further run, with no atom moved and the spins started along c. All the others leave it out."], "caution": "Some of these results are doubtful; see the notes after them.", "structure": {"cell": {"a": 13.642, "b": 6.798, "c": 9.143, "beta": 129.04}, "sites": [["K", "8f", 0.1825, 0.0553, 0.2716], ["Te", "4e", 0, 0.59, 0.25], ["F", "4e", 0, 0.8856, 0.25], ["F", "8f", 0.0837, 0.3496, 0.0186], ["F", "8f", 0.1157, 0.345, 0.3888], ["F", "8f", 0.1588, 0.3399, 0.7924]], "relaxed_in": "r²SCAN", "starting_structure": "a calculated one from the Alexandria database"}, "values": {"magnetic_order": "antiferromagnetic", "kind_of_order_is_decided_in_this_method": true, "net_moment_μB_per_formula_unit": 0.0, "site_moments_μB": {"Te": [0.15, -0.15], "F1": [0.05, -0.05], "F2": [0.09, -0.09], "F3": [0.12, -0.12], "F4": [0.09, -0.09]}, "with_spin_orbit": {"sizes_of_spin_moments_μB": {"Te": 0.15}}, "without_it_on_the_same_k_points": {"sizes_of_spin_moments_μB": {"Te": 0.15}}, "list_of_orders": [{"order": "the ground state's order (spins opposed in all of the Te–Te pairs at 4.73 Å and all at 5.73 Å)", "energy_meV_per_magnetic_atom": -1.6}, {"order": "spins opposed in all of the Te–Te pairs at 4.73 Å and half at 5.73 Å", "energy_meV_per_magnetic_atom": -1.3}, {"order": "spins opposed in half of the Te–Te pairs at 4.73 Å and all at 5.73 Å", "energy_meV_per_magnetic_atom": -1.0}, {"order": "spins opposed in none of the Te–Te pairs at 4.73 Å and all at 5.73 Å", "energy_meV_per_magnetic_atom": -0.9}, {"order": "parallel spins", "energy_meV_per_magnetic_atom": 0}]}, "ground_state": {"method": "r²SCAN", "program": "dft", "energy_above_hull_meV_per_atom": 69}, "notes_on_the_results": {"notes": ["By their coarse meshes of k-points, the list's energies can be several meV off.", "Spins are parallel out to 2.83 Å, and opposed in all of the F2–F2 pairs at 2.92 Å and in all of the F2–F4 pairs at 2.92 Å.", "This is the lowest state found from ten collinear starts. The list's distances and energies, per magnetic atom, are from rougher runs with fewer k-points, on the structure relaxed from parallel spins. With the full k-points, and relaxed only where that promised a gain, this state lies 1.6 meV per magnetic atom below parallel spins. Relaxing this order promised next to no gain, so its structure is the one to which the parallel start relaxed. The list leaves out further states, from −0.9 up. The atoms that count as magnetic here are all of the Te and 6/7 of the F.", "Where a spin is spread over several atoms, as here, the gap in r²SCAN was typically about half of HSE06's in our tests.", "By the formula's charges, its Te has a partly filled s shell, so in the real crystal those ions may split into two valences, and have no moments. In our tests the lowest forms of BaBiO₃, SrBiO₃ and BiO₂ had two Bi sites and no moments."]}}